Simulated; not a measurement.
{"formula": "C12H8BrCuN2", "space_group": "P-1", "property": "orbital make-up of the electronic states", "method": {"name": "r²SCAN+rVV10, with Löwdin's projections of the states", "program": "our DFT code", "known_error": "In our tests on 61 crystals, our DFT code and VASP agreed within 0.05 eV on a centre and 1 point on a share nine times in ten, but another choice of orbitals often changes a share by 10 to 60% of itself, and typically moves a centre by 0.1 eV, or by 0.3 for an early metal's d and 0.7 for a metal's p."}, "notes": ["Our DFT code projects the states on free atoms' orbitals, made orthogonal by Löwdin's method, and our own script averages over energy, so counts and shares are approximate.", "A shell's centre is the mean energy of the middle 80% of its filled states, over all its element's atoms, and its marks are the means around their 10% and 90% points. Its count includes its share of the bonds, so a formally empty shell has one too.", "What a shell has below the lowest energy that is counted, as in the 2s bands of N, O and F, is left out, so its count can be short.", "Energies are from the valence-band top, and states are counted down to −12 eV. A shell may have gaps between its marks, so its centre is a mean and needn't be a level. Weight in a distant band can pull a mark far out, and the centre too.", "The shares of the highest filled and the lowest empty state are means over any states that are degenerate with them. Those within 0.3 eV can differ, since a flatter band nearby can outweigh that state.", "The rest of the states lies in shells that aren't named, such as most elements' outer s, or in no orbital, as between the atoms. Most metals' empty p shells aren't projected on, so their neighbours' counts and shares take in part of that weight.", "These states are calculated without spin–orbit coupling, which would split Br 4p.", "The remaining notes are on the crystal's structure and ground state.", "r²SCAN+rVV10 puts Cu's and Ag's filled d levels too high, so such a compound's gap is typically 0.6 to 1.1 eV too narrow, and can close."], "structure": {"cell": {"a": 7.119, "b": 8.788, "c": 9.349, "alpha": 83.82, "beta": 82.63, "gamma": 71.26}, "sites": [["N", "2i", 0.1564, 0.3456, 0.2699], ["N", "2i", 0.3148, 0.1987, 0.9267], ["H", "2i", 0.0716, 0.7546, 0.6975], ["H", "2i", 0.129, 0.0572, 0.9633], ["H", "2i", 0.1581, 0.3128, 0.6864], ["H", "2i", 0.3055, 0.8745, 0.7703], ["H", "2i", 0.3866, 0.4432, 0.2574], ["H", "2i", 0.4053, 0.0697, 0.3848], ["H", "2i", 0.4004, 0.4214, 0.5252], ["H", "2i", 0.4786, 0.6788, 0.121], ["Cu", "2i", 0.1529, 0.356, 0.0611], ["C", "2i", 0.0278, 0.2654, 0.5067], ["C", "2i", 0.032, 0.2815, 0.356], ["C", "2i", 0.1177, 0.7935, 0.4101], ["C", "2i", 0.162, 0.3182, 0.5699], ["C", "2i", 0.2521, 0.8348, 0.3421], ["C", "2i", 0.2591, 0.0733, 0.8978], ["C", "2i", 0.2873, 0.3934, 0.3314], ["C", "2i", 0.294, 0.3805, 0.4798], ["C", "2i", 0.3571, 0.9735, 0.7884], ["C", "2i", 0.4156, 0.8727, 0.262], ["C", "2i", 0.4772, 0.2221, 0.8506], ["C", "2i", 0.481, 0.9979, 0.2951], ["Br", "2i", 0.2043, 0.6211, 0.9665]], "relaxed_in": "r²SCAN+rVV10", "starting_structure": "a measured one from the Crystallography Open Database"}, "values": {"filled_shells": {"N 2p": {"electrons_per_atom": 3.2, "centre_eV": -6.06, "lower_mark_eV": -9.2, "upper_mark_eV": -3.3}, "H 1s": {"electrons_per_atom": 0.6, "centre_eV": -7.37, "lower_mark_eV": -9.9, "upper_mark_eV": -5.1}, "Cu 3d": {"electrons_per_atom": 9.7, "centre_eV": -1.02, "lower_mark_eV": -3.3, "upper_mark_eV": -0.3}, "C 2p": {"electrons_per_atom": 2.5, "centre_eV": -6.26, "lower_mark_eV": -9.7, "upper_mark_eV": -2.8}, "Br 4p": {"electrons_per_atom": 5.7, "centre_eV": -2.8, "lower_mark_eV": -3.9, "upper_mark_eV": -0.7}}, "shares_within_0.3_eV_of_the_valence_band_top_percent": {"Cu 3d": 67, "Br 4p": 21, "N 2p": 5, "C 2p": 3, "H 1s": 1, "the rest": 4}, "shares_within_0.3_eV_of_the_conduction_band_bottom_percent": {"C 2p": 87, "N 2p": 7, "Cu 3d": 2, "the rest": 4}, "shares_of_the_highest_filled_state_percent": {"Cu 3d": 65, "Br 4p": 23, "N 2p": 5, "C 2p": 3, "H 1s": 1, "the rest": 4}, "shares_of_the_lowest_empty_state_percent": {"C 2p": 86, "N 2p": 8, "Cu 3d": 2, "the rest": 4}}, "ground_state": {"method": "r²SCAN+rVV10", "program": "our DFT code", "energy_above_hull_meV_per_atom": 307, "magnetic_order": "none"}, "notes_on_the_results": {"notes": ["The remaining notes are on the crystal's structure and ground state.", "Its volume ends 5% smaller than in the measured structure from which it began. The calculation leaves out thermal and zero-point expansion."]}, "run_times": {"this_property": ["Our DFT code, r²SCAN+rVV10 single point with density of states (48 atoms, 36 k-points, 378-point k-mesh for the density of states): 2.5 min on 16 vCPUs (AMD EPYC)."]}}